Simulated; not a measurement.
{"formula": "BaMoO4", "space_group": "I4_1/a", "property": "an insulator's gap by self-consistent GW, the same whatever the starting functional", "method": {"name": "QSGW, starting from the crystal as relaxed in r²SCAN", "program": "VASP 6.6.1; our DFT code", "as_run": ["QSGW, by VASP on top of our DFT code's G₀W₀, on the structure that r²SCAN relaxed in our DFT code, without spin–orbit coupling or phonons. Starting from HSE06, the levels and orbitals are iterated in both G and the screening."], "by_quantity": ["band gap, least direct gap: QSGW"], "in_general": "Quasiparticle self-consistent GW iterates the levels and orbitals until they reproduce themselves, so it doesn't depend on the starting functional. Its screening lacks the attraction between electrons and holes and is too weak, so its gaps were 0.55 eV wider than measured ones on average over 154 crystals (Großmann and colleagues, 2025). Spin–orbit coupling and phonons, which both narrow gaps, are left out. Our DFT code calculates the first step and VASP the further cycles. Our own scripts extrapolate the first step in plane waves and k-points, add the cycles' change, corrected for their coarse mesh, and interpolate onto denser bands."}, "notes": ["QSGW, by VASP on top of our DFT code's G₀W₀, on the structure that r²SCAN relaxed in our DFT code, without spin–orbit coupling or phonons. Starting from HSE06, the levels and orbitals are iterated in both G and the screening."], "caution": "Some of these results are doubtful; see the notes after them.", "structure": {"origin_choice": 2, "cell": {"a": 5.615, "c": 12.761}, "sites": [["Ba", "4a", 0, 0.25, 0.125], ["Mo", "4b", 0, 0.25, 0.625], ["O", "16f", 0.1209, 0.0177, 0.7025]], "relaxed_in": "r²SCAN", "starting_structure": "a measured one from the Crystallography Open Database"}, "values": {"band_gap_by_QSGW_in_eV": 7.74, "least_direct_gap_by_QSGW_in_eV": 7.74}, "notes_on_the_results": {"notes": ["Band gap by QSGW: 7.74 eV, direct, at Γ. Other k-points, in another valley or along a flat band, lie so near an edge in energy that whether the gap is direct is too close to tell.", "Between the two edge states HSE06 gives a gap of 5.59 eV, one step of GW from it gives 6.96 and QSGW gives 7.74."], "on_the_method": {"caveats": ["The numerical error is about ±0.15 eV, its largest part from the last cycles' scatter."], "uncertainty_of_the_calculation": {"band gap": "0.15 eV"}}}, "run_times": {"this_calculation": ["Our DFT code, G₀W₀@HSE06 quasiparticle energies with their ground state (12 atoms, 16 k-points, 505 bands, 100 eV screening cutoff): 8.9 min on 4 vCPUs (Intel Xeon).", "Our DFT code, G₀W₀@HSE06 quasiparticle energies with their ground state (12 atoms, 32 k-points, 505 bands, 100 eV screening cutoff): 5.3 min on 16 vCPUs (Intel Xeon).", "Our DFT code, G₀W₀@r²SCAN quasiparticle energies with their ground state, 3 runs (12 atoms, 4 k-points): from 55 s (505 bands, 100 eV screening cutoff) to 8.8 min (1,016 bands, 165 eV screening cutoff) on 4 vCPUs (Intel Xeon), summing to 12 min.", "Our DFT code, G₀W₀@r²SCAN quasiparticle energies with their ground state (12 atoms, 4 k-points, 1,963 bands, 260 eV screening cutoff): 4.9 min on 16 vCPUs (Intel Xeon)."]}}